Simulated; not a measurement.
{"formula": "La2Ir3CuAs4", "space_group": "P-4m2", "property": "Mössbauer parameters", "of": {"nucleus": "193Ir"}, "method": {"name": "r²SCAN", "program": "dft", "known_error": "These runs use's own PAW data, which differ from the ground state's."}, "notes": ["Spin–orbit coupling is left out, which can move the gradients at and beside Ir. In our tests it moved some heavy elements' by next to nothing, and Bi's in Bi₂Se₃ by over half."], "structure": {"cell": {"a": 4.389, "c": 9.754}, "sites": [["La", "2g", 0, 0.5, 0.2511], ["Ir", "1a", 0, 0, 0], ["Ir", "2g", 0, 0.5, 0.6139], ["Cu", "1b", 0.5, 0.5, 0], ["As", "1c", 0.5, 0.5, 0.5], ["As", "1d", 0, 0, 0.5], ["As", "2g", 0, 0.5, 0.8689]], "relaxed_in": "r²SCAN", "starting_structure": "a calculated one from the Alexandria database"}, "values": {"sites": {"Ir1": {"isomer_shift_mm_per_s": -0.87, "quadrupole_splitting_mm_per_s": -1.16, "Vzz_1e21_V_per_m2": -7.53, "asymmetry": 0, "Vzz_axis": "along c"}, "Ir2": {"isomer_shift_mm_per_s": 0.17, "quadrupole_splitting_mm_per_s": -1.15, "Vzz_1e21_V_per_m2": -7.45, "asymmetry": 0.09, "Vzz_axis": "along c (towards a neighbouring As)"}}, "mean_isomer_shift_mm_per_s": -0.18}, "ground_state": {"method": "r²SCAN", "program": "dft", "energy_above_hull_meV_per_atom": 42, "magnetic_order": "none"}, "notes_on_the_results": {"notes": ["The parameters are for atoms at rest. Velocities are for the γ ray of 73 keV. The splitting has the sign of eQVzz, for the ground level's tabulated quadrupole moment Q of +751 mb (Stone, IAEA, INDC(NDS)-0833, 2021). A site's number counts its element's sites in the structure's order.", "By Löwdin's projections in the DFT code, Ir1's d orbitals hold 8.19 electrons, and dxy + dx²−y² − (dxz + dyz)/2 − dz² is −0.03, with z along the axis of Vzz; Ir2's d orbitals hold 8.08 electrons, and dxy + dx²−y² − (dxz + dyz)/2 − dz² is −0.15, with z along the axis of Vzz. These counts move charge from anions to cations, so they compare only between sites with like neighbours, and to about 0.03 electron. A positive imbalance makes Vzz more positive, but uneven p orbitals, which aren't counted, often outweigh it.", "The isomer shift is against Ir metal, from the density at the nucleus by a straight line that is fitted to the measured shifts of 7 sites. So few sites make the known error itself unsure, and five of them are complex ions, which we calculated in salts of our own choice."]}, "run_times": {"this_property": ["r²SCAN single point with electric field gradients (10 atoms, 2,028 k-points): 4.1 min on 4 vCPUs (Intel Xeon).", "r²SCAN single point with electric field gradients on a coarser k-mesh as a check (10 atoms, 968 k-points): 1.9 min on 4 vCPUs (Intel Xeon).", "r²SCAN single point (10 atoms, 486 k-points): 66 s on 4 vCPUs (AMD EPYC).", "Together these used 28 vCPU-minutes."]}}